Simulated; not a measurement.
{"formula": "NiRh2F12", "space_group": "P-1", "property": "magnetic ordering temperature, exchange couplings and magnons", "method": {"name": "r²SCAN+U+rVV10 (U = 2.4 eV on Ni) fit to collinear orders' energies, with a classical Monte Carlo", "program": "The DFT code and UppASD 6.0.2", "known_error": "On oxides and fluorides with a U it was mostly too low, and came within a quarter of the measured ordering temperature for 7 of 9 in our first test but only 1 of 11 in a second, where it gave 0.1 to 2 times the measured one, and it was far too high for a ferromagnetic iodide."}, "notes": ["The couplings are from the energies of collinear orders, with the relaxed crystal held. 26 runs were made, in cells of up to 30 atoms. The k-meshes have 54 to 108 points.", "The magnons are from linear spin-wave theory without anisotropy.", "The Curie–Weiss temperature is much rougher than an ordering temperature, and can have the wrong sign where couplings compete.", "A coupling's neighbours are the number of such pairs that an atom of its first site has, on average.", "With the same couplings, quantum spins S would have mean-field and Curie–Weiss temperatures (S + 1)/S times as large as these classical ones.", "With a U the couplings and magnons may still be too strong. Classical spins order too low, which can hide that in the temperature.", "The remaining notes are on the crystal's structure and ground state.", "r²SCAN+U+rVV10 can choose the wrong magnetic order, or give one to a crystal that really has none."], "caution": "Some of these results are doubtful; see the notes after them.", "structure": {"cell": {"a": 4.853, "b": 5.304, "c": 8.313, "alpha": 74.29, "beta": 89.48, "gamma": 62.58}, "sites": [["Ni", "1a", 0, 0, 0], ["Rh", "2i", 0.2548, 0.5031, 0.7428], ["F", "2i", 0.0198, 0.2596, 0.1259], ["F", "2i", 0.0341, 0.2587, 0.4409], ["F", "2i", 0.0637, 0.2455, 0.7931], ["F", "2i", 0.4518, 0.7343, 0.7026], ["F", "2i", 0.4648, 0.7445, 0.0526], ["F", "2i", 0.4678, 0.7435, 0.3664]], "relaxed_in": "r²SCAN+U+rVV10 (U = 2.4 eV on Ni)", "starting_structure": "a guess, made by putting other elements into another crystal's structure, and relaxing or resizing it with learned potentials"}, "values": {"neel_temperature_K": 53, "mean_field_temperature_K": 90, "curie_weiss_temperature_K": -7.0, "model_keeps_the_order": true, "magnon_bandwidth_meV": 32, "fastest_magnon_speed_km_per_s": 4.9, "slowest_magnon_speed_km_per_s": 3.2, "mean_spins_with_what_they_induce_μB": {"Ni": 2.0, "Rh": 2.0}, "chief_couplings": [{"pair": "Ni–Rh", "distance_Å": 3.6, "neighbours": 2, "spins": "opposed", "J_meV": -9.1}, {"pair": "Ni–Rh", "distance_Å": 3.62, "neighbours": 2, "spins": "parallel", "J_meV": 3.0}, {"pair": "Ni–Rh", "distance_Å": 3.62, "neighbours": 2, "spins": "parallel", "J_meV": 1.9}, {"pair": "Rh–Rh", "distance_Å": 4.67, "neighbours": 1, "spins": "parallel", "J_meV": 4.7}, {"pair": "Rh–Rh", "distance_Å": 4.85, "neighbours": 2, "spins": "opposed", "J_meV": 0.7}, {"pair": "Rh–Rh", "distance_Å": 5.3, "neighbours": 2, "spins": "parallel", "J_meV": 0.47}, {"pair": "Ni–Ni", "distance_Å": 5.29, "neighbours": 2, "spins": "opposed", "J_meV": -1.4}]}, "ground_state": {"method": "r²SCAN+U+rVV10", "program": "dft", "energy_above_hull_meV_per_atom": 0, "magnetic_order": "antiferromagnetic"}, "notes_on_the_results": {"notes": ["They are fitted to E = −Σ J e·e over pairs of unit vectors, so a positive J favours parallel spins. There are 16 couplings, out to 5.9 Å, which take in those of longer bonds. Of the couplings, 9 are too small to tell from none, and taken as none. The fit misses the energies by 0.38 meV per spin, where those energies span 22 meV per spin. With only 7 of the couplings it misses by 0.55, so the others may be standing in for something else, and the results are rough.", "All of one atom's couplings add up to: Ni +30.7, Rh +18.4 meV. In such a sum each counts as positive where it favours this order. In the model, parallel spins lie 12 meV per spin above this order, with the structure held.", "In the model this order is stable against every small turn, so no spiral, canting or other order lies lower.", "The remaining notes are on the crystal's structure and ground state.", "The crystal has moments on Rh, which has no U, and in our tests on such compounds the gap in r²SCAN+U+rVV10 was typically a third of HSE06's.", "The ground state leaves out spin–orbit coupling, which is strong on Rh, and can change or remove the moments, and with them the order and any gap."]}, "run_times": {"this_property": ["r²SCAN+U+rVV10 single point, 26 runs (spin-polarised): from 15 s to 38 s (both of those: 30 atoms, 54 k-points) on 16 vCPUs, summing to 11 min.", "UppASD, classical Heisenberg Monte Carlo temperature scan with the model's ground state and spin waves (6 spins and 24 couplings per cell, supercells of some thousands of spins): 18 s on 16 vCPUs (AMD EPYC).", "Together these used 3.1 vCPU-hours."]}}